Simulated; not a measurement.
{"formula": "Sr2BiScO6", "space_group": "P2_1/c", "property": "large polarons", "method": {"name": "r²SCAN, by Fröhlich's model and Feynman's solution of it, from the band masses, the Born charges and the vibrations at Γ", "program": "dft", "known_error": "In our tests on six simple semiconductors and halides, the electrons' coupling lay within 20% of the value that follows from measurements in five (listed by Devreese, arXiv:cond-mat/0004497) and was half of it in CuCl (whose measured phonon we took from memory), and holes, edges of d or f bands and compounds of Pb, Bi or Po weren't tested."}, "notes": ["Spin–orbit coupling is left out. Where an edge is made of the levels of Bi, other than s levels, it can change that carrier's mass severalfold, and the other values change with the mass.", "Masses are in electron masses, at the polar phonons' energy from each band edge, and α is the Fröhlich coupling. The model leaves out short-range forces, which can trap a carrier whatever its α.", "Here k is in the reciprocal vectors of the cell that is given.", "The remaining notes are on the crystal's structure and ground state.", "The gap in r²SCAN is typically 20 to 30% too narrow, by our tests."], "caution": "Some of these results are doubtful; see the notes after them.", "structure": {"cell": {"a": 5.785, "b": 5.827, "c": 10.029, "beta": 125.2}, "sites": [["Sr", "4e", 0.2574, 0.0331, 0.7502], ["Bi", "2a", 0, 0, 0], ["Sc", "2d", 0.5, 0, 0.5], ["O", "4e", 0.1755, 0.0186, 0.2499], ["O", "4e", 0.252, 0.714, 0.0393], ["O", "4e", 0.3254, 0.2139, 0.0393]], "relaxed_in": "r²SCAN", "starting_structure": "a calculated one from the Alexandria database"}, "values": {"electron_frohlich_coupling": null, "electron_polaron_binding_meV": null, "electron_polaron_mass_m_e": null, "hole_frohlich_coupling": null, "hole_polaron_binding_meV": null, "hole_polaron_mass_m_e": null, "mean_longitudinal_polar_phonon_meV": 63}, "ground_state": {"method": "r²SCAN", "program": "dft", "energy_above_hull_meV_per_atom": 0, "magnetic_order": "none"}, "notes_on_the_results": {"notes": ["ε∞ is 4.42 and ε₀ is 20.7, and 1/ε∞ − 1/ε₀, as a mean over directions, is 0.178. The longitudinal polar modes that screen most lie between 39 and 84 meV.", "Electrons, at Γ: the conductivity mass is 0.66, and α uses ⟨√m⟩² = 0.66. Summed over the polar modes, α is 2.17, and with a mean phonon of 63 meV the length √(ħ/2mω) is 9.6 Å. The polaron is bound by 140 meV, and its mass is 1.0. None of these numbers for the electrons counts as a value, since in r²SCAN another valley at the zone-boundary point k = (0.5, 0.5, −0.5), or a flat stretch of the band, lies within 0.05 eV of their edge, and the model leaves that out.", "Holes, at a point near k = (0.38, 0.34, −0.36): the conductivity mass is 1.9, and α uses ⟨√m⟩² = 4.8. Summed over the polar modes, α is 5.85, and with a mean phonon of 63 meV the length √(ħ/2mω) is 3.5 Å. The polaron is bound by 410 meV, and its mass is 5.6. With the band's anisotropy, the coupling is taken to add to the polaron's mass as α = 4.42 would in a round band. By direction and band, the masses run from about 2.2 to 14 or more, so one mass stands for them only roughly. The polaron's binding and mass are unsure, since so strongly coupled a carrier may well trap itself and hop, which a large polaron's model doesn't describe. None of these numbers for the holes counts as a value, since in some directions their band turns back short of the energy at which its mass is fitted, which can make the conductivity mass several times too light, and since in r²SCAN another valley at the zone-boundary point k = (0.5, 0, 0), or a flat stretch of the band, lies within 0.05 eV of their edge, and the model leaves that out."]}, "run_times": {"this_property": ["r²SCAN DFPT Γ-point phonons, permittivity and Born charges with their ground state (20 atoms, 60 k-points, further k-points of its own for the field's response): 54 s on 16 vCPUs (AMD EPYC).", "r²SCAN single point with band energies, 5 runs (20 atoms, 36 k-points): from 6 s (bands at 34 k-points) to 34 s (bands at 392 k-points) on 16 vCPUs, summing to 80 s.", "r²SCAN single point with band energies, 3 runs (20 atoms, 36 k-points): from 11 s (bands at 1 k-point) to 15 s (bands at 15 k-points) on 4 vCPUs (Intel Xeon), summing to 40 s.", "Together these used 38 vCPU-minutes."]}}